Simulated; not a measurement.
{"formula": "Ca4AsNTe", "space_group": "Cmcm", "property": "dielectric response", "method": {"name": "r²SCAN perturbation theory for the field, and r²SCAN+rVV10 finite displacements for the vibrations, at 0 K", "program": "dft", "known_error": "In our tests against measurements, in r²SCAN, electronic permittivities of main-group and closed-shell compounds were typically 4% too high (65 crystals), and static ones from 20 to 40 were 16% off (20, mostly measured at room temperature)."}, "notes": ["In our tests on crystals that have gaps under 1.5 eV and no Pb or Bi, the electronic permittivity was up to 40% off.", "The indices and the reflectance, at normal incidence, hold well below the gap and above the vibrations, and the polarisability is by Clausius and Mossotti's relation. A single permittivity is a mean over directions, and the single index and the reflectance follow from the mean electronic permittivity. The principal indices are listed lowest first, and the birefringence is their spread.", "Tensors have x along a and y in the plane of a and b, and a Born tensor is that of the atom at its site's listed position, with a row for each direction of the field. An element's sites are numbered in the structure's order.", "The listed frequencies are harmonic, at Γ and transverse, with each degenerate set given once. Stability away from Γ wasn't calculated.", "The values leave out spin–orbit coupling.", "The remaining notes are on the crystal's structure and ground state.", "Without spin–orbit coupling, a narrow gap in r²SCAN+rVV10 of a compound of Sb, Te, Hg or Tl can be too wide as well as too narrow."], "caution": "Some of these results are doubtful; see the notes after them.", "values": {"static_permittivity": 23.9, "electronic_permittivity": 7.03, "ionic_permittivity": 16.8, "refractive_index": 2.65, "principal_refractive_indices": [2.592, 2.677, 2.685], "birefringence": 0.093, "reflectance_below_the_gap": 0.205, "electronic_polarisability_Å3_per_formula_unit": 27.2, "static_permittivity_tensor": [[27.0, 0, 0], [0, 16.6, 0], [0, 0, 28.0]], "electronic_permittivity_tensor": [[7.21, 0, 0], [0, 6.72, 0], [0, 0, 7.17]], "born_charges_e": [{"site": "Ca1", "mean": 2.41, "tensor": [[2.13, 0, 0], [0, 2.63, 0], [0, 0, 2.46]]}, {"site": "Ca2", "mean": 2.4, "tensor": [[2.53, 0, 0], [0, 2.47, 0], [0, 0, 2.2]]}, {"site": "Ca3", "mean": 2.26, "tensor": [[2.46, 0.14, 0.06], [0.09, 1.86, 0.14], [0.06, 0.13, 2.47]]}, {"site": "As", "mean": -3.07, "tensor": [[-3.12, 0, 0], [0, -3.0, 0], [0, 0, -3.09]]}, {"site": "N", "mean": -3.94, "tensor": [[-4.08, 0, 0], [0, -3.66, 0], [0, 0, -4.09]]}, {"site": "Te", "mean": -2.32, "tensor": [[-2.39, 0, 0], [0, -2.16, 0], [0, 0, -2.41]]}], "infrared_active_frequencies_cm-1": [51, 56, 102, 107, 114, 119, 125, 148, 150, 156, 171, 194, 203, 242, 259, 261, 263, 358, 370, 418, 419], "permittivity_that_each_adds": [3.45, 3.28, 0.03, 0.3, 0.34, 2.43, 2.07, 0.11, 0.0, 2.07, 0.01, 0.0, 0.02, 0.16, 0.21, 0.04, 0.21, 0.59, 0.09, 0.72, 0.72], "other_optical_frequencies_cm-1": [79, 83, 83, 94, 98, 107, 112, 126, 145, 154, 160, 161, 172, 223, 236, 339, 495, 498], "highest_polar_longitudinal_frequency_cm-1": 486}, "structure": {"cell": {"a": 6.635, "b": 15.467, "c": 6.642}, "sites": [["Ca", "4c", 0, 0.0831, 0.25], ["Ca", "4c", 0, 0.4031, 0.25], ["Ca", "8d", 0.25, 0.25, 0], ["As", "4c", 0, 0.8872, 0.25], ["N", "4c", 0, 0.2505, 0.25], ["Te", "4c", 0, 0.6042, 0.25]], "relaxed_in": "r²SCAN+rVV10", "starting_structure": "a calculated one from the Alexandria database"}, "ground_state": {"method": "r²SCAN+rVV10", "program": "dft", "energy_above_hull_meV_per_atom": 8, "magnetic_order": "none"}, "notes_on_the_results": {"notes": ["The least direct gap is only 1.33 eV in r²SCAN+rVV10, whose gaps are usually too narrow, so the electronic permittivity and the figures that grow with it may be too large. In our tests r²SCAN's ε∞ was 7% above measurement in GaAs, but 29% in Cu₂O, whose band edge has d states.", "Of the 16.8 that the ions add to the mean permittivity, 3.45 comes from the vibration at 51 cm⁻¹ (kinetic energy 88% Ca and 12% As), 3.28 from that at 56 cm⁻¹ (86% Ca and 14% As) and 2.43 from that at 119 cm⁻¹ (63% Ca and 28% As). The polar vibrations' mean frequency, weighted by what each adds and taken over inverse squares, is 77 cm⁻¹.", "The lowest optical vibration's kinetic energy is 88% Ca and 12% As, and the highest one's 99% N.", "The structure's symmetry forbids piezoelectricity."]}, "run_times": {"this_property": ["r²SCAN+rVV10 finite-difference Γ-point phonons with their ground state, 2 runs (14 atoms): 1.8 min (72 k-points) and 5.8 min (288 k-points) on 16 vCPUs (AMD EPYC).", "r²SCAN DFPT permittivity and Born charges with their ground state (14 atoms, 72 k-points, 6×6×6 k-mesh for the density and further k-points of its own for the field's response): 90 s on 16 vCPUs (AMD EPYC).", "Together these used 2.4 vCPU-hours."]}}